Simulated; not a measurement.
{"formula": "K3PaS8", "space_group": "I-42m", "property": "refractive index and optical absorption", "method": {"name": "r²SCAN+rVV10 by independent particles, moved to HSE06's gap, without excitons, local fields, phonons or spin–orbit coupling", "program": "dft", "known_error": "In our tests on 54 crystals with direct gaps over 1.2 eV, it missed the refractive index measured below the gap by 3% on average, while Abbe numbers were about a quarter too high, and absorption near the edge was often only half the measured."}, "notes": ["The onsets share the error of HSE06's gap. In our three tests on gaps that end in an empty f level, HSE06 without spin–orbit coupling lay 0 to 1.1 eV above the measured optical gap.", "Coordinates of k are in the reciprocal axes of the conventional cell.", "The remaining notes are on the crystal's structure and ground state.", "Few compounds of Pa have been made, so a missing competing phase is likelier than usual.", "The gap in r²SCAN+rVV10 is typically 20 to 30% too narrow, by our tests.", "With spin–orbit coupling a gap in r²SCAN+rVV10 is usually too narrow, so it needn't be nearer the real one than the gap without."], "caution": "Some of these results are doubtful; see the notes after them.", "structure": {"cell": {"a": 8.283, "c": 9.49}, "sites": [["K", "2a", 0, 0, 0], ["K", "4d", 0, 0.5, 0.25], ["Pa", "2b", 0, 0, 0.5], ["S", "8i", 0.1466, 0.1466, 0.2817], ["S", "8i", 0.2304, 0.2304, 0.4765]], "relaxed_in": "r²SCAN+rVV10", "starting_structure": "a guess, made by putting other elements into a known structure and scaling its cell"}, "values": {"refractive_index_at_long_wavelengths": 2.16, "electronic_permittivity": 4.67, "refractive_index_at_589_nm": 2.32, "refractive_index_at_589_nm_by_polarisation": {"across c": 2.23, "along c": 2.48}, "birefringence_at_long_wavelengths": 0.228, "birefringence_at_589_nm": 0.246, "abbe_number": null, "onset_of_direct_absorption_at_1_per_μm_eV": 2.75, "onset_above_band_gap_eV": 0.1, "onset_of_direct_absorption_at_10_per_μm_eV": 2.9, "direct_absorption_at_589_nm_per_μm": 0, "efficiency_of_an_ideal_solar_cell_0.5_μm_thick_by_direct_absorption_percent": 7.8}, "ground_state": {"method": "r²SCAN+rVV10", "program": "dft", "energy_above_hull_meV_per_atom": 0, "magnetic_order": "none"}, "notes_on_the_results": {"notes": ["Every transition is moved up by 0.91 eV, which makes the least direct gap 2.72 eV, as in HSE06. The band gap in HSE06 is 2.65 eV, and without phonons nothing is absorbed between the two.", "The transition across r²SCAN+rVV10's least direct gap, at the zone-boundary point k = (0.5, 0.5, 0), is weak: its Kane energy 2|p|²/m is 0.15 eV, as a mean over polarisations (0.23 across c and 0.00 along c). That is summed over the 2 transitions within about 0.03 eV of the lowest. The first transition at that point whose mean Kane energy is 1 eV or more lies 2.70 eV higher.", "The polarisations' onsets lie close together: their spread, from where one reaches 1 per μm to where all do, is 0.02 eV.", "Up to 10 eV, the mean ε₂, smoothed by 0.1 eV, has 5 peaks, of which the lowest in energy and the most prominent are 3.1 at 3.1 eV, 3.4 at 3.8 eV, 3.8 at 5.6 eV and 7.1 at 7.5 eV.", "The mean index rises by 0.1978 from 656 to 486 nm, for an Abbe number of 6.7, which doesn't count, since the crystal absorbs at or near those wavelengths.", "Sunlight (AM1.5G) offers 4.5 mA/cm² above the band gap of 2.65 eV, of which a film 500 nm thick on a mirror, with no reflection at its front, absorbs 3.6 by direct transitions. With only the radiative loss of a perfect absorber with that gap, a film's efficiency would be 7.8%.", "Local fields, which are strong in a molecule or a molecular ion, would lower the index most along its bonds, and can halve the birefringence. If p, d or f levels of Pa form a band edge, spin–orbit coupling mixes them, which can brighten a weak or forbidden transition, though not one that parity forbids. r²SCAN+rVV10 misplaces the f levels of Pa, so the transitions from or to them are unreliable.", "Spin–orbit coupling, which is left out, narrows the least direct gap by 0.20 eV, and may move the onsets by as much."]}, "run_times": {"this_property": ["HSE06 single point with band energies (12 atoms, 3×3×3 k-mesh, bands at 4 k-points): 44 s on 16 vCPUs (Intel Xeon).", "r²SCAN+rVV10 single point with independent-particle optics (12 atoms, 75 k-points, 115 bands, k·p interpolation between the k-points): 60 s on 4 vCPUs (Intel Xeon).", "r²SCAN+rVV10 single point with independent-particle optics (12 atoms, 75 k-points, 1 k-point for the optics, 34 empty bands): 38 s on 4 vCPUs (Intel Xeon).", "Together these used 18 vCPU-minutes."]}}